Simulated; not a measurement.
{"formula": "VNi2Pd6", "space_group": "C2/m", "property": "plasma frequency and Fermi velocity", "method": {"name": "r²SCAN", "program": "The DFT code and BoltzTraP2 26.3.1", "known_error": "In our tests on 28 metals, its plasma frequencies missed the measured ones by 13% in the median and were mostly too high, most of all in the magnets Fe and FeSn, at 1.7 and 2.6 times the measured."}, "notes": ["BoltzTraP2 interpolated the bands from 9434 irreducible k-points. The sums over the Fermi surface are at 300 K, without spin–orbit coupling. The plasma frequency is Drude's, unscreened. All electrons are taken to have one mean free path λ, which isn't calculated. Correlations that make electrons heavier are left out.", "These are the figures of the magnetic order that is given, and can change much with that order.", "The remaining notes are on the crystal's structure and ground state.", "r²SCAN can give a metal moments that are too large, or that the real one lacks, and can choose the wrong order."], "structure": {"cell": {"a": 8.427, "b": 3.872, "c": 7.988, "beta": 107.15}, "sites": [["V", "2a", 0, 0, 0], ["Ni", "4i", 0.3364, 0, 0.7805], ["Pd", "4i", 0.0013, 0, 0.6795], ["Pd", "4i", 0.3318, 0, 0.4439], ["Pd", "4i", 0.3356, 0, 0.1041]], "relaxed_in": "r²SCAN", "starting_structure": "a calculated one from the Alexandria database"}, "values": {"plasma_frequency_eV": 3.61, "rms_fermi_velocity_1e5_m_per_s": 2.75, "resistivity_times_mean_free_path_1e-16_ohm_m2": 13.1, "lowest_plasma_frequency_eV": 3.35, "highest_plasma_frequency_eV": 4.0, "resistivity_times_mean_free_path_along_best_axis_1e-16_ohm_m2": 11.4, "resistivity_times_mean_free_path_along_worst_axis_1e-16_ohm_m2": 14.4, "spin_polarisation_of_current_percent": 27}, "ground_state": {"method": "r²SCAN", "program": "dft", "energy_above_hull_meV_per_atom": 55, "magnetic_order": "ferrimagnetic"}, "notes_on_the_results": {"notes": ["The plasma frequency is 4.00 eV at 18° from c, 3.46 at 18° from the normal to the bc plane and 3.35 along b, with a root mean square of 3.61.", "The resistivity times λ is 11.4 × 10⁻¹⁶ Ω m² at 9° from c, 14.0 along b and 14.4 at 9° from the normal to the bc plane, with a harmonic mean of 13.1.", "The mean plasma frequency is 2.88 eV for the majority spin and 2.18 eV for the minority spin, which add in squares. In these sums the two spins have 0.15 and 0.76 states per eV and atom, with root-mean-square velocities of 5.39 and 1.82 × 10⁵ m/s. With one relaxation time, the current's spin polarisation is 27%, in favour of the majority spin."]}, "run_times": {"this_property": ["r²SCAN single point with band energies, 40 runs (9 atoms, 768 k-points, spin-polarised): from 32 s (bands at 449 k-points) to 1.9 min (bands at 438 k-points) on 16 vCPUs, summing to 51 min.", "BoltzTraP2, band interpolation and Boltzmann transport, 3 runs (9 atoms, 17 bands): from 12 s (164 irreducible k-points) to 15 s (513 irreducible k-points) on 4 vCPUs (AMD EPYC), summing to 41 s.", "BoltzTraP2, band interpolation and Boltzmann transport, 2 runs (9 atoms, 17 bands): 43 s (3,946 irreducible k-points) and 4.3 min (9,434 irreducible k-points) on 32 vCPUs (AMD EPYC).", "Together these used 16 vCPU-hours."]}}